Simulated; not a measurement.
{"formula": "Pt2Cu5B", "space_group": "Pbam", "property": "electric field gradients and quadrupole couplings", "method": {"name": "r²SCAN", "program": "dft", "known_error": "These runs use's own PAW data, which differ from the ground state's."}, "notes": ["The gradients are for atoms at rest. Vzz is the tensor's principal value of largest size. A coupling is the size of eQVzz/h, for the isotope's tabulated quadrupole moment Q (Stone, IAEA, INDC(NDS)-0833, 2021). A site's number counts its element's sites in the structure's order.", "Spin–orbit coupling is left out, which can move the gradients at and beside Pt. In our tests it moved some heavy elements' by next to nothing, and Bi's in Bi₂Se₃ by over half.", "We haven't compared a gradient at Pt with measurement, so the known error doesn't cover it."], "caution": "Some of these results are doubtful; see the notes after them.", "structure": {"cell": {"a": 6.395, "b": 11.031, "c": 2.71}, "sites": [["Pt", "4g", 0.1845, 0.393, 0], ["Cu", "2b", 0, 0, 0.5], ["Cu", "4g", 0.2371, 0.6299, 0], ["Cu", "4h", 0.0214, 0.775, 0.5], ["B", "2d", 0, 0.5, 0.5]], "relaxed_in": "r²SCAN", "starting_structure": "a calculated one from the Alexandria database"}, "values": {"sites": {"Pt": {"Vzz_1e21_V_per_m2": -13.4, "asymmetry": 0.52, "Vzz_axis": "along c"}, "Cu1": {"Vzz_1e21_V_per_m2": -2.72, "asymmetry": 0.79, "isotope": "63Cu", "quadrupole_coupling_size_MHz": 14.5, "highest_NQR_line_MHz": 7.95}, "Cu2": {"Vzz_1e21_V_per_m2": 2.36, "asymmetry": 0.61, "isotope": "63Cu", "quadrupole_coupling_size_MHz": 12.6, "highest_NQR_line_MHz": 6.66}, "Cu3": {"Vzz_1e21_V_per_m2": 2.58, "asymmetry": 0.56, "isotope": "63Cu", "quadrupole_coupling_size_MHz": 13.7, "highest_NQR_line_MHz": 7.21}, "B": {"Vzz_1e21_V_per_m2": 1.7, "asymmetry": 0.73, "isotope": "11B", "quadrupole_coupling_size_MHz": 1.67, "highest_NQR_line_MHz": 0.908}}}, "ground_state": {"method": "r²SCAN", "program": "dft", "energy_above_hull_meV_per_atom": 79, "magnetic_order": "none"}, "notes_on_the_results": {"notes": ["By Löwdin's projections in the DFT code, Pt's d orbitals hold 8.98 electrons, and dxy + dx²−y² − (dxz + dyz)/2 − dz² is +0.12, with z along the axis of Vzz. These counts move charge from anions to cations, so they compare only between sites with like neighbours, and to about 0.03 electron. A positive imbalance makes Vzz more positive, but uneven p orbitals, which aren't counted, often outweigh it.", "The gradient at Pt is what is left of large parts that cancel.", "At Cu1, Cu2, Cu3 and B, a coarser mesh of k-points may change the gradient by up to a quarter, or by 0.04 × 10²¹ V/m² where it is small."]}, "run_times": {"this_property": ["r²SCAN single point with electric field gradients (16 atoms, 952 k-points): 92 s on 4 vCPUs (Intel Xeon).", "r²SCAN single point with electric field gradients on a coarser k-mesh as a check (16 atoms, 468 k-points): 1.9 min on 4 vCPUs (Intel Xeon).", "r²SCAN single point (16 atoms, 468 k-points): 39 s on 16 vCPUs (Intel Xeon).", "Together these used 24 vCPU-minutes."]}}